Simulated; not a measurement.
{"formula": "FeS2", "space_group": "Pa-3", "property": "the gap in a hybrid whose exact exchange follows the crystal's screening at every distance", "method": {"name": "a range-separated dielectric-dependent hybrid, starting from the crystal as relaxed in r²SCAN", "program": "dft", "run_in": "DD-RSH-CAM", "in_general": "DD-RSH-CAM (Chen et al., 2018, Phys. Rev. Materials 2, 073803) has full exact exchange at short range, and at long range a share 1/ε∞, by r²SCAN. Elements beyond Ni bring spin–orbit coupling, except beside some lanthanides. Zero-point motion is omitted. On 37 semiconductors without O or Cu, at measured cells, its mean error was 0.16 eV, and plain HSE06's 0.22. Many oxides' gaps are 0.5 to 1 eV too wide. The DFT code gives the permittivity, the screening and the levels. Our own scripts fit the range, and find the band edges, taking levels between the k-mesh's points from a like hybrid of shorter range.", "caveats": ["Where a band edge is made of d levels whose shell isn't full, DD-RSH-CAM's gap can be far too wide: by 1 to 3 eV in the monoxides from MnO to NiO (Liu et al., 2020, J. Phys.: Condens. Matter 32, 015502). In our tests it is 0.7 eV too wide in TiO₂, whose shell is empty, and in LiCoO₂, whose cobalt has no moment, it is 6.5 eV where HSE06 gives 4.2.", "If this gap lies between the filled and the empty d levels of Fe, a hybrid may overstate it, since in pyrite HSE06 sets such levels over 1 eV farther apart than GW does (Zhang and Jiang, 2021, Front. Chem. 9, 747972)."]}, "notes": ["The DFT code calculated the crystal as relaxed in r²SCAN, with no atom moved, and made its orbitals self-consistent in the dielectric-dependent hybrid DD-RSH-CAM. Here its share of exact exchange falls from 100% at short range to 6.6% at long range, and the rest is PBE's. The share is half way down when two electrons are 0.32 Å apart.", "The share at long range is the inverse of the electronic permittivity, which by perturbation theory in r²SCAN is 15.1.", "If this gap lies between the filled and the empty d levels of Fe, a hybrid may overstate it, since in pyrite HSE06 sets such levels over 1 eV farther apart than GW does (Zhang and Jiang, 2021, Front. Chem. 9, 747972).", "Where a band edge is made of d levels whose shell isn't full, DD-RSH-CAM's gap can be far too wide: by 1 to 3 eV in the monoxides from MnO to NiO (Liu et al., 2020, J. Phys.: Condens. Matter 32, 015502). In our tests it is 0.7 eV too wide in TiO₂, whose shell is empty, and in LiCoO₂, whose cobalt has no moment, it is 6.5 eV where HSE06 gives 4.2."], "values": {"band_gap_by_DD-RSH-CAM_in_eV": 2.39, "excess_of_the_least_direct_gap_over_the_band_gap_by_DD-RSH-CAM_in_eV": 0.26, "electronic_permittivity_by_r²SCAN": 15.12, "inverse_range_of_the_screening_in_Å⁻¹": 1.47}, "structure": {"cell": {"a": 5.403}, "sites": [["Fe", "4a", 0, 0, 0], ["S", "8c", 0.385, 0.385, 0.385]], "relaxed_in": "r²SCAN", "starting_structure": "a measured one from the Crystallography Open Database"}, "notes_on_the_results": {"notes": ["The inverse range, μ = 1.47 Å⁻¹, is fitted to the screening, as calculated at 690 wavevectors in the random-phase approximation on r²SCAN's bands.", "Band gap in DD-RSH-CAM, without spin–orbit coupling: 2.39 eV, indirect, from a point near k = (0.4, 0.4, 0) to Γ. The least direct gap is 2.64 eV, at Γ. Here k is in the reciprocal axes of the conventional cell."]}, "run_times": {"this_calculation": ["r²SCAN DFPT permittivity and Born charges with their ground state (12 atoms, 128 k-points, 128-point k-mesh for the field's response in a reduced basis, 768-point k-mesh for the sum of the electric susceptibility): 43 s on 16 vCPUs (Intel Xeon).", "RPA@r²SCAN dielectric matrix at one q-point with its ground state (12 atoms, 4 k-points, 658 empty bands, 150 eV screening cutoff): 14 s on 16 vCPUs (Intel Xeon).", "DD-RSH-CAM single point (12 atoms, 5×5×5 k-mesh): 30 s on 16 vCPUs (Intel Xeon).", "DD-RSH-CAM's screened stand-in single point with band energies (12 atoms, 5×5×5 k-mesh, bands at 4 k-points): 66 s on 16 vCPUs (Intel Xeon).", "Together these used 41 vCPU-minutes."]}}